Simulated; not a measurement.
{"series": "Responses to fields and strains: GaN with 8 X on cation sites, in a cell of 48 formula units, as a film at -1% strain", "what_changes": "the element X", "about": "These values are gathered from the members' own records, and the series may have further members that aren't given here. A pair of members is compared in the methods that have both. The methods disagree on it if two put it in opposite orders, each by more than any stated margin, and it's otherwise too close to tell if one is within that margin. Signs are counted likewise. A percentage is null where the mean size is within the margin. Agreement between methods doesn't show that they're right.", "quantities": [{"quantity": "the wurtzite phase's static permittivity along c", "methods_and_checks": ["DFT, for one domain at 0 K, from structures that the learned potential PET-MAD proposed. Each functional has its own relaxations. Against measurements, the static permittivity of stress-free cells in r²SCAN+rVV10 had errors of +0 to +1% (2 values) in GaN."], "members": [{"member": "Sc", "r²SCAN+rVV10": 11.38, "r²SCAN": 11.48, "PBEsol": 12.03, "LDA": 11.61}, {"member": "B", "r²SCAN+rVV10": 11.56, "r²SCAN": 11.58, "PBEsol": 12.27, "LDA": 12.14}, {"member": "Y", "r²SCAN+rVV10": 12.2, "r²SCAN": 12.31, "PBEsol": 12.89, "LDA": 12.43}, {"member": "Gd", "r²SCAN+rVV10": 12.33, "r²SCAN": 12.44, "PBEsol": 13.01, "LDA": 12.56}, {"member": "La", "r²SCAN+rVV10": 14.27, "r²SCAN": 14.44, "PBEsol": 15.2, "LDA": 14.69}, {"member": "Lu", "r²SCAN+rVV10": 11.36, "r²SCAN": 11.45, "PBEsol": 12.0, "LDA": 11.55}, {"member": "In", "r²SCAN+rVV10": 11.05, "r²SCAN": 11.16, "PBEsol": 11.79, "LDA": 11.25}], "agreement": {"margin": 0.05, "all methods": {"on_each_member's_sign": {"agree": 7, "disagree": 0}, "on_each_pair's_order": {"agree": 20, "disagree": 0, "too_close_to_tell": 1}}, "r²SCAN against r²SCAN+rVV10": {"on_each_member's_sign": {"agree": 7, "disagree": 0}, "on_each_pair's_order": {"agree": 20, "disagree": 0, "too_close_to_tell": 1}, "mean_difference": 0.101, "mean_absolute_difference_as_percent_of_the_mean_size": 0.8, "mean_absolute_difference_in_changes_between_members_as_percent_of_their_mean_size": 4.0}, "PBEsol against r²SCAN+rVV10": {"on_each_member's_sign": {"agree": 7, "disagree": 0}, "on_each_pair's_order": {"agree": 20, "disagree": 0, "too_close_to_tell": 1}, "mean_difference": 0.72, "mean_absolute_difference_as_percent_of_the_mean_size": 6.0, "mean_absolute_difference_in_changes_between_members_as_percent_of_their_mean_size": 8.7}, "LDA against r²SCAN+rVV10": {"on_each_member's_sign": {"agree": 7, "disagree": 0}, "on_each_pair's_order": {"agree": 20, "disagree": 0, "too_close_to_tell": 1}, "mean_difference": 0.297, "mean_absolute_difference_as_percent_of_the_mean_size": 2.5, "mean_absolute_difference_in_changes_between_members_as_percent_of_their_mean_size": 13.0}}}, {"quantity": "the wurtzite phase's e33, in C/m²", "methods_and_checks": ["DFT, for one domain at 0 K, from structures that the learned potential PET-MAD proposed. Each functional has its own relaxations. This quantity wasn't checked against measurements in GaN."], "members": [{"member": "Sc", "r²SCAN+rVV10": 0.98, "r²SCAN": 0.92, "PBEsol": 0.94, "LDA": 1.01}, {"member": "B", "r²SCAN+rVV10": -0.04, "r²SCAN": -0.05, "PBEsol": -0.15, "LDA": -0.35}, {"member": "Y", "r²SCAN+rVV10": 1.13, "r²SCAN": 1.07, "PBEsol": 1.11, "LDA": 1.18}, {"member": "Gd", "r²SCAN+rVV10": 0.99, "r²SCAN": 0.92, "PBEsol": 0.97, "LDA": 1.04}, {"member": "La", "r²SCAN+rVV10": 0.78, "r²SCAN": 0.71, "PBEsol": 0.82, "LDA": 0.9}, {"member": "Lu", "r²SCAN+rVV10": 1.03, "r²SCAN": 0.96, "PBEsol": 0.98, "LDA": 1.04}, {"member": "In", "r²SCAN+rVV10": 0.78, "r²SCAN": 0.71, "PBEsol": 0.72, "LDA": 0.79}], "agreement": {"margin": 0.015, "all methods": {"on_each_member's_sign": {"agree": 7, "disagree": 0}, "on_each_pair's_order": {"agree": 18, "disagree": 0, "too_close_to_tell": 3}}, "r²SCAN against r²SCAN+rVV10": {"on_each_member's_sign": {"agree": 7, "disagree": 0}, "on_each_pair's_order": {"agree": 19, "disagree": 0, "too_close_to_tell": 2}, "mean_difference": -0.0586, "mean_absolute_difference_as_percent_of_the_mean_size": 7.2, "mean_absolute_difference_in_changes_between_members_as_percent_of_their_mean_size": 5.0}, "PBEsol against r²SCAN+rVV10": {"on_each_member's_sign": {"agree": 7, "disagree": 0}, "on_each_pair's_order": {"agree": 18, "disagree": 0, "too_close_to_tell": 3}, "mean_difference": -0.0371, "mean_absolute_difference_as_percent_of_the_mean_size": 5.9, "mean_absolute_difference_in_changes_between_members_as_percent_of_their_mean_size": 13.3}, "LDA against r²SCAN+rVV10": {"on_each_member's_sign": {"agree": 7, "disagree": 0}, "on_each_pair's_order": {"agree": 18, "disagree": 0, "too_close_to_tell": 3}, "mean_difference": -0.00571, "mean_absolute_difference_as_percent_of_the_mean_size": 10.1, "mean_absolute_difference_in_changes_between_members_as_percent_of_their_mean_size": 33.4}}}, {"quantity": "the wurtzite phase's d33 with its plane clamped, in pm/V", "methods_and_checks": ["DFT, for one domain at 0 K, from structures that the learned potential PET-MAD proposed. Each functional has its own relaxations. This quantity wasn't checked against measurements in GaN."], "members": [{"member": "Sc", "r²SCAN+rVV10": 2.95, "r²SCAN": 2.77, "PBEsol": 2.96, "LDA": 3.01}, {"member": "B", "r²SCAN+rVV10": -0.1, "r²SCAN": -0.12, "PBEsol": -0.37, "LDA": -0.88}, {"member": "Y", "r²SCAN+rVV10": 3.76, "r²SCAN": 3.59, "PBEsol": 3.9, "LDA": 3.91}, {"member": "Gd", "r²SCAN+rVV10": 3.24, "r²SCAN": 3.06, "PBEsol": 3.38, "LDA": 3.39}, {"member": "La", "r²SCAN+rVV10": 2.61, "r²SCAN": 2.4, "PBEsol": 2.94, "LDA": 3.0}, {"member": "Lu", "r²SCAN+rVV10": 3.26, "r²SCAN": 3.07, "PBEsol": 3.26, "LDA": 3.26}, {"member": "In", "r²SCAN+rVV10": 2.03, "r²SCAN": 1.88, "PBEsol": 1.98, "LDA": 2.02}], "agreement": {"margin": 0.05, "all methods": {"on_each_member's_sign": {"agree": 7, "disagree": 0}, "on_each_pair's_order": {"agree": 19, "disagree": 0, "too_close_to_tell": 2}}, "r²SCAN against r²SCAN+rVV10": {"on_each_member's_sign": {"agree": 7, "disagree": 0}, "on_each_pair's_order": {"agree": 20, "disagree": 0, "too_close_to_tell": 1}, "mean_difference": -0.157, "mean_absolute_difference_as_percent_of_the_mean_size": 6.1, "mean_absolute_difference_in_changes_between_members_as_percent_of_their_mean_size": 4.5}, "PBEsol against r²SCAN+rVV10": {"on_each_member's_sign": {"agree": 7, "disagree": 0}, "on_each_pair's_order": {"agree": 19, "disagree": 0, "too_close_to_tell": 2}, "mean_difference": 0.0429, "mean_absolute_difference_as_percent_of_the_mean_size": 5.2, "mean_absolute_difference_in_changes_between_members_as_percent_of_their_mean_size": 15.8}, "LDA against r²SCAN+rVV10": {"on_each_member's_sign": {"agree": 7, "disagree": 0}, "on_each_pair's_order": {"agree": 19, "disagree": 0, "too_close_to_tell": 2}, "mean_difference": -0.00571, "mean_absolute_difference_as_percent_of_the_mean_size": 8.6, "mean_absolute_difference_in_changes_between_members_as_percent_of_their_mean_size": 27.1}}}, {"quantity": "the wurtzite phase's thickness coupling kt², in %", "methods_and_checks": ["DFT, for one domain at 0 K, from structures that the learned potential PET-MAD proposed. Each functional has its own relaxations. This quantity wasn't checked against measurements in GaN."], "members": [{"member": "Sc", "r²SCAN+rVV10": 2.8, "r²SCAN": 2.4, "PBEsol": 2.5, "LDA": 2.9}, {"member": "B", "r²SCAN+rVV10": 0.0, "r²SCAN": 0.0, "PBEsol": 0.0, "LDA": 0.3}, {"member": "Y", "r²SCAN+rVV10": 3.8, "r²SCAN": 3.4, "PBEsol": 3.7, "LDA": 4.0}, {"member": "Gd", "r²SCAN+rVV10": 2.8, "r²SCAN": 2.5, "PBEsol": 2.8, "LDA": 3.1}, {"member": "La", "r²SCAN+rVV10": 1.6, "r²SCAN": 1.3, "PBEsol": 1.8, "LDA": 2.0}, {"member": "Lu", "r²SCAN+rVV10": 3.2, "r²SCAN": 2.8, "PBEsol": 2.9, "LDA": 3.2}, {"member": "In", "r²SCAN+rVV10": 1.6, "r²SCAN": 1.3, "PBEsol": 1.3, "LDA": 1.6}], "agreement": {"margin": 0.15, "all methods": {"on_each_member's_sign": {"agree": 6, "disagree": 0, "too_close_to_tell": 1}, "on_each_pair's_order": {"agree": 18, "disagree": 0, "too_close_to_tell": 3}}, "r²SCAN against r²SCAN+rVV10": {"on_each_member's_sign": {"agree": 6, "disagree": 0, "too_close_to_tell": 1}, "on_each_pair's_order": {"agree": 19, "disagree": 0, "too_close_to_tell": 2}, "mean_difference": -0.3, "mean_absolute_difference_as_percent_of_the_mean_size": 13.3, "mean_absolute_difference_in_changes_between_members_as_percent_of_their_mean_size": 9.5}, "PBEsol against r²SCAN+rVV10": {"on_each_member's_sign": {"agree": 6, "disagree": 0, "too_close_to_tell": 1}, "on_each_pair's_order": {"agree": 18, "disagree": 0, "too_close_to_tell": 3}, "mean_difference": -0.114, "mean_absolute_difference_as_percent_of_the_mean_size": 7.6, "mean_absolute_difference_in_changes_between_members_as_percent_of_their_mean_size": 15.2}, "LDA against r²SCAN+rVV10": {"on_each_member's_sign": {"agree": 6, "disagree": 0, "too_close_to_tell": 1}, "on_each_pair's_order": {"agree": 18, "disagree": 0, "too_close_to_tell": 3}, "mean_difference": 0.186, "mean_absolute_difference_as_percent_of_the_mean_size": 8.2, "mean_absolute_difference_in_changes_between_members_as_percent_of_their_mean_size": 12.7}}}, {"quantity": "the wurtzite phase's C33, in GPa", "methods_and_checks": ["DFT, for one domain at 0 K, from structures that the learned potential PET-MAD proposed. Each functional has its own relaxations. Against measurements, the stiffness of stress-free cells in r²SCAN+rVV10 had errors of −2 to +5% (5 values) in GaN."], "members": [{"member": "Sc", "r²SCAN+rVV10": 333.0, "r²SCAN": 331.0, "PBEsol": 316.0, "LDA": 336.0}, {"member": "B", "r²SCAN+rVV10": 423.0, "r²SCAN": 421.0, "PBEsol": 394.0, "LDA": 399.0}, {"member": "Y", "r²SCAN+rVV10": 301.0, "r²SCAN": 298.0, "PBEsol": 285.0, "LDA": 303.0}, {"member": "Gd", "r²SCAN+rVV10": 304.0, "r²SCAN": 301.0, "PBEsol": 287.0, "LDA": 306.0}, {"member": "La", "r²SCAN+rVV10": 299.0, "r²SCAN": 295.0, "PBEsol": 279.0, "LDA": 298.0}, {"member": "Lu", "r²SCAN+rVV10": 316.0, "r²SCAN": 313.0, "PBEsol": 299.0, "LDA": 319.0}, {"member": "In", "r²SCAN+rVV10": 383.0, "r²SCAN": 378.0, "PBEsol": 364.0, "LDA": 390.0}], "agreement": {"margin": 1.5, "all methods": {"on_each_member's_sign": {"agree": 7, "disagree": 0}, "on_each_pair's_order": {"agree": 21, "disagree": 0}}, "r²SCAN against r²SCAN+rVV10": {"on_each_member's_sign": {"agree": 7, "disagree": 0}, "on_each_pair's_order": {"agree": 21, "disagree": 0}, "mean_difference": -3.14, "mean_absolute_difference_as_percent_of_the_mean_size": 0.9, "mean_absolute_difference_in_changes_between_members_as_percent_of_their_mean_size": 2.3}, "PBEsol against r²SCAN+rVV10": {"on_each_member's_sign": {"agree": 7, "disagree": 0}, "on_each_pair's_order": {"agree": 21, "disagree": 0}, "mean_difference": -19.3, "mean_absolute_difference_as_percent_of_the_mean_size": 5.7, "mean_absolute_difference_in_changes_between_members_as_percent_of_their_mean_size": 8.3}, "LDA against r²SCAN+rVV10": {"on_each_member's_sign": {"agree": 7, "disagree": 0}, "on_each_pair's_order": {"agree": 21, "disagree": 0}, "mean_difference": -1.14, "mean_absolute_difference_as_percent_of_the_mean_size": 1.8, "mean_absolute_difference_in_changes_between_members_as_percent_of_their_mean_size": 18.1}}}]}